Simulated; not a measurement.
{"material": "amorphous B₅₃C₂₆H₁₆Si₅ at 2.004 g/cm³", "family": "covalent amorphous films", "design": {"base": "B", "second": "H", "second_percent": 16, "third": "Si", "third_percent": 5, "fourth": "C", "fourth_percent": 26, "packing": 81}, "nominal_atomic_percent": {"B": 53.0, "C": 26.0, "H": 16.0, "Si": 5.0}, "method": "One cell of this glass, which learned potentials quenched from the melt and DFT then relaxed. One cell's values scatter about the glass's. Springs hindered gas molecules from forming while it was hot, and where there is Si they also hinder any O from bonding to C or H. The density is an input. So fast a quench leaves far more dangling bonds than a real film has, and the composition may really crystallise or unmix. VASP then calculated the cells in r²SCAN+rVV10 at one k-point, without spin. A learned potential proposes how the ions follow a strain or a field, and directions in which it slides are pinned. That can leave one cell's modulus a fifth too high. The moduli are Voigt's averages, an upper bound. Neighbours are counted within 0.4 Å of the sum of their covalent radii but not across four-membered rings, and their means are over the atoms other than hydrogen. The mean bond length averages each kind of bond's median, and leaves out bonds to hydrogen. The formation energy is from the elements' crystals and molecules, with no correction. The electrons' responses are plain r²SCAN's. The spectrum is of independent electrons on a finer mesh, with the empty bands raised by HSE06's shift. The index is at 633 nm, from ε∞ in a finite field, with that spectrum's dispersion.", "check_against_measurements": {"summary": "Against measurements on deposited films, at their measured densities, this method's mean error, and its root-mean-square error in a change, were: Young's modulus 15% high and 31% (9 cases, and 4 with no value); index 31% high and 76% (10 cases, and 7 with no value); dielectric constant κ 4% low and 23% (13 cases, and 1 with no value). Over amorphous materials of all sorts, they were 1% high and 2% for 50 bond lengths, and 1% high and 13% for 53 coordination numbers. The index did no better than predicting no change. No formation energy or thermal conductivity was compared.", "properties": {"Young's modulus": {"bar": "missed, with an error in a change of 31%, against a bar of 22% and 143% for predicting no change", "least_change_taken_as_resolved": "37%"}, "dielectric constant κ": {"bar": "missed, with an error in a change of 23%, against a bar of 15% and 40% for predicting no change", "least_change_taken_as_resolved": "27%"}, "mean bond length": {"bar": "missed, with an error in a change of 2.7% among films, against a bar of 2% and 22% for predicting no change", "least_change_taken_as_resolved": "4%"}, "mean coordination number": {"bar": "missed, with an error in a change of 13% (15% among films), against a bar of 10% and 69% for predicting no change", "least_change_taken_as_resolved": "17%"}}, "failed": {"refractive index": "an error in a change of 76%, against a bar of 3.5% and 18% for predicting no change"}}, "atoms_in_the_cell": {"B": 60, "C": 29, "H": 18, "Si": 6}, "density_g_per_cm3": 2.004, "youngs_modulus_gpa": 181.902, "mean_coordination": 4.589, "mean_bond_length_angstrom": 1.734, "formation_energy_ev_per_atom": 0.244, "pressure_gpa": -3.653, "bulk_modulus_gpa": 105.361, "shear_modulus_gpa": 75.026, "hse06_gap_between_levels_at_gamma_ev": 0.319, "failures": ["It gave no response to a field. Its ε∞ was very uneven or far too large, as a level in the gap can make it, and is left out."], "structure_from_the_learned_potential": {"cubic_cell_side_angstrom": 9.935, "positions_angstrom": {"B": [[5.078, 1.472, 3.013], [3.878, 7.39, 4.615], [5.161, 4.184, 7.413], [7.979, 0.8, 6.94], [4.873, 3.955, 4.626], [8.187, 3.44, 8.87], [5.508, 9.665, 2.672], [4.144, 8.924, 1.943], [5.917, 2.748, 3.787], [6.284, 6.922, 2.496], [7.692, 4.854, 6.184], [3.747, 0.491, 2.746], [5.633, 2.781, 2.062], [9.658, 1.462, 1.972], [5.856, 0.127, 6.324], [9.596, 6.597, 4.998], [6.253, 5.522, 7.132], [9.704, 8.715, 1.046], [4.925, 7.949, 3.304], [7.766, 5.143, 7.986], [6.995, 9.307, 1.651], [1.761, 8.622, 5.809], [5.789, 2.578, 6.79], [3.184, 3.196, 4.6], [1.51, 2.395, 4.313], [7.23, 2.874, 1.635], [5.409, 4.292, 3.004], [9.69, 6.148, 1.415], [3.341, 6.37, 5.849], [7.751, 4.494, 1.93], [0.647, 2.597, 2.875], [3.054, 5.718, 7.39], [6.841, 2.177, 8.74], [2.374, 2.993, 2.998], [3.251, 4.554, 5.804], [4.632, 2.151, 4.734], [4.11, 4.481, 1.895], [5.446, 9.03, 0.911], [1.821, 3.649, 5.432], [8.663, 3.844, 7.189], [3.175, 0.447, 1.1], [7.616, 5.408, 3.825], [7.368, 3.07, 6.009], [3.945, 1.973, 1.643], [6.224, 4.587, 8.727], [4.751, 7.319, 1.571], [4.17, 1.198, 9.705], [0.458, 3.691, 1.574], [0.193, 1.196, 3.899], [8.471, 3.487, 0.626], [3.99, 0.192, 6.412], [6.486, 7.665, 0.891], [7.726, 8.707, 4.93], [7.685, 7.856, 2.097], [4.463, 9.588, 8.531], [1.542, 0.456, 0.702], [2.841, 0.174, 9.325], [8.405, 2.171, 7.683], [6.758, 8.515, 3.449], [5.99, 4.21, 5.954]], "C": [[7.652, 0.557, 0.693], [2.328, 7.369, 5.061], [5.548, 2.983, 8.382], [0.793, 9.722, 3.214], [4.951, 1.401, 6.083], [4.21, 2.504, 8.853], [4.929, 9.032, 7.101], [1.414, 0.84, 9.15], [5.444, 0.14, 9.645], [3.735, 5.981, 1.357], [0.464, 0.018, 1.716], [9.118, 8.061, 5.178], [3.008, 3.354, 1.646], [0.187, 8.698, 6.166], [8.265, 1.783, 1.381], [1.952, 6.188, 8.441], [7.379, 9.85, 5.963], [9.67, 3.096, 8.058], [9.241, 7.502, 1.961], [6.636, 5.34, 2.77], [6.626, 0.906, 9.611], [9.204, 4.716, 1.496], [7.387, 2.584, 4.456], [2.516, 0.016, 5.927], [3.152, 3.178, 8.258], [1.16, 6.637, 4.387], [8.618, 5.37, 4.901], [1.784, 3.755, 0.675], [3.612, 4.28, 7.401]], "H": [[8.427, 5.988, 8.505], [0.986, 6.287, 0.945], [3.344, 8.893, 8.994], [6.803, 7.211, 9.775], [1.453, 5.732, 3.848], [9.26, 4.514, 4.645], [0.041, 8.235, 7.154], [0.972, 5.777, 8.164], [9.66, 8.579, 9.794], [1.833, 7.273, 8.482], [0.927, 4.052, 6.073], [8.13, 3.136, 3.869], [5.888, 5.046, 9.76], [1.928, 0.798, 6.42], [8.436, 0.063, 0.086], [3.082, 6.167, 2.243], [9.893, 9.761, 6.314], [0.602, 0.419, 8.56]], "Si": [[1.439, 2.732, 8.931], [8.282, 1.048, 4.644], [4.987, 7.144, 6.707], [0.182, 8.022, 3.508], [2.304, 0.431, 4.092], [2.296, 5.524, 0.224]]}}, "structure_relaxed_by_dft": {"cubic_cell_side_angstrom": 9.935, "positions_angstrom": {"B": [[5.024, 1.476, 3.002], [3.879, 7.437, 4.59], [5.162, 4.203, 7.389], [7.914, 0.77, 7.039], [4.904, 4.065, 4.637], [8.165, 3.439, 8.856], [5.514, 9.672, 2.67], [4.161, 8.906, 1.955], [5.893, 2.757, 3.795], [6.311, 6.912, 2.485], [7.688, 4.881, 6.163], [3.715, 0.457, 2.775], [5.616, 2.794, 2.065], [9.658, 1.49, 1.957], [5.852, 0.125, 6.338], [9.615, 6.584, 5.01], [6.256, 5.535, 7.177], [9.744, 8.712, 1.03], [4.944, 7.95, 3.297], [7.798, 5.158, 7.969], [7.024, 9.303, 1.608], [1.758, 8.622, 5.808], [5.801, 2.588, 6.77], [3.207, 3.3, 4.608], [1.423, 2.397, 4.374], [7.179, 2.834, 1.548], [5.411, 4.306, 2.989], [9.688, 6.119, 1.437], [3.291, 6.392, 5.864], [7.737, 4.514, 1.838], [0.658, 2.609, 2.905], [3.041, 5.714, 7.444], [6.902, 2.086, 8.575], [2.388, 3.093, 3.105], [3.265, 4.603, 5.819], [4.555, 2.204, 4.738], [4.086, 4.458, 1.886], [5.439, 9.04, 0.908], [1.814, 3.645, 5.452], [8.692, 3.892, 7.187], [3.22, 0.397, 1.113], [7.61, 5.415, 3.817], [7.389, 3.123, 5.988], [3.887, 1.923, 1.646], [6.253, 4.522, 8.723], [4.75, 7.296, 1.558], [4.184, 1.166, 9.695], [0.446, 3.616, 1.561], [0.163, 1.197, 3.966], [8.508, 3.429, 0.587], [3.968, 0.245, 6.384], [6.501, 7.674, 0.882], [7.712, 8.686, 4.947], [7.698, 7.866, 2.084], [4.463, 9.624, 8.533], [1.575, 0.424, 0.703], [2.83, 0.135, 9.326], [8.505, 2.173, 7.572], [6.762, 8.493, 3.453], [6.01, 4.25, 5.928]], "C": [[7.696, 0.536, 0.622], [2.337, 7.36, 5.06], [5.582, 2.98, 8.366], [0.733, 9.74, 3.239], [4.917, 1.43, 6.073], [4.239, 2.497, 8.862], [4.906, 9.064, 7.117], [1.421, 0.84, 9.152], [5.477, 0.118, 9.627], [3.73, 5.964, 1.347], [0.471, 0.035, 1.716], [9.095, 8.025, 5.212], [2.986, 3.325, 1.662], [0.198, 8.672, 6.184], [8.268, 1.772, 1.342], [1.897, 6.153, 8.446], [7.348, 9.85, 5.956], [9.706, 3.11, 8.044], [9.264, 7.495, 1.943], [6.665, 5.307, 2.728], [6.676, 0.86, 9.503], [9.197, 4.681, 1.487], [7.365, 2.604, 4.436], [2.504, 0.017, 5.926], [3.179, 3.174, 8.285], [1.153, 6.642, 4.369], [8.629, 5.384, 4.88], [1.762, 3.724, 0.68], [3.624, 4.299, 7.439]], "H": [[8.436, 6.001, 8.528], [0.997, 6.273, 0.982], [3.218, 8.876, 9.027], [6.828, 7.227, 9.761], [1.455, 5.751, 3.808], [9.228, 4.501, 4.603], [0.083, 8.199, 7.176], [0.935, 5.687, 8.165], [9.757, 8.549, 9.774], [1.719, 7.235, 8.475], [1.014, 4.26, 6.067], [8.11, 3.123, 3.813], [5.973, 4.951, 9.798], [1.915, 0.787, 6.446], [8.524, 0.055, 0.068], [3.075, 6.156, 2.237], [9.907, 9.732, 6.361], [0.582, 0.424, 8.593]], "Si": [[1.462, 2.734, 8.941], [8.289, 1.128, 4.841], [4.925, 7.158, 6.765], [0.128, 8.041, 3.534], [2.245, 0.436, 4.094], [2.256, 5.504, 0.24]]}}, "run_times": ["melt and quenches on learned NEPs in LAMMPS, and an anneal on PET-MAD-S 1.6, 6 runs (113 to 115 atoms): 3,636 to 8,027 s each on 4 vCPUs (AMD EPYC, Intel Xeon).", "r²SCAN+rVV10 relaxation in VASP, 6 runs (113 to 115 atoms): 385 to 810 s each on 16 vCPUs (AMD EPYC, Intel Xeon).", "r²SCAN response to a field in VASP, 3 runs (113 to 114 atoms): 1,117 to 1,784 s each on 16 vCPUs (AMD EPYC, Intel Xeon).", "r²SCAN+rVV10 force constants in VASP, 3 runs (113 to 114 atoms): 386 to 520 s each on 16 vCPUs (AMD EPYC, Intel Xeon).", "r²SCAN+rVV10 elastic constants in VASP, 6 runs (113 to 115 atoms): 478 to 1,026 s each on 16 vCPUs (AMD EPYC, Intel Xeon).", "HSE06 levels in VASP, 4 runs (113 to 114 atoms): 61 to 90 s each on 16 vCPUs (AMD EPYC, Intel Xeon).", "r²SCAN optical spectrum in VASP, 4 runs (113 to 114 atoms): 138 to 360 s each on 16 vCPUs (AMD EPYC).", "r²SCAN response to a field in VASP, with no result: 54 s on 16 vCPUs (AMD EPYC)."]}